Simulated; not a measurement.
{"series": "Monolayers of SnS's type, with Pb and Se above, Pb and X below", "what_changes": "the element X", "about": "These values are gathered from the members' own records, and the series may have further members that aren't given here. A pair of members is compared in the methods that have both. The methods disagree on it if two put it in opposite orders, each by more than any stated margin, and it's otherwise too close to tell if one is within that margin. Signs are counted likewise. A percentage is null where the mean size is within the margin. Agreement between methods doesn't show that they're right.", "quantities": [{"quantity": "the size of the polarisation along x, in pC/m", "methods_and_checks": ["Plane-wave PAW DFT in VASP, for free-standing layers with static nuclei, each in its method's own structure. Any values in HSE06 or the RPA are instead single points on the r²SCAN+rVV10 structures. Each layer's type of structure is assumed, and it may never have been made in that form. The layer has two puckered planes, in a rectangular cell of 4 atoms. Its polar shift is the metals' along x (armchair), against the chalcogens that they face across the layer. The barrier is the top of the path over the polar form, with that form's lattice held. A free lattice could instead turn its polar axis by way of the form with the shift along the diagonal, which lies far lower. Polarisations, energies and gaps weren't checked against measurements. r²SCAN+rVV10's polar displacements are 21% off those measured in bulk crystals."], "members": [{"member": "PbSe", "r²SCAN+rVV10": 0.0, "r²SCAN": 0.0, "PBEsol": 0.0, "LDA": 0.0}, {"member": "Pb₂SeTe (Pb and Se above, Pb and Te below)", "note": "In PBEsol its energies are single points with 20×20 k-points, which is finer than in most cases.", "r²SCAN+rVV10": 123.0, "r²SCAN": 143.0, "PBEsol": 60.0, "HSE06": 122.0, "LDA": 0.0}], "agreement": {"margin": 2.0, "all methods": {"on_each_member's_sign": {"agree": 0, "disagree": 0, "too_close_to_tell": 2}, "on_each_pair's_order": {"agree": 0, "disagree": 0, "too_close_to_tell": 1}}, "r²SCAN against r²SCAN+rVV10": {"on_each_member's_sign": {"agree": 1, "disagree": 0, "too_close_to_tell": 1}, "on_each_pair's_order": {"agree": 1, "disagree": 0}, "mean_difference": 10.0, "mean_absolute_difference_as_percent_of_the_mean_size": 16.3, "mean_absolute_difference_in_changes_between_members_as_percent_of_their_mean_size": 16.3}, "PBEsol against r²SCAN+rVV10": {"on_each_member's_sign": {"agree": 1, "disagree": 0, "too_close_to_tell": 1}, "on_each_pair's_order": {"agree": 1, "disagree": 0}, "mean_difference": -31.5, "mean_absolute_difference_as_percent_of_the_mean_size": 51.2, "mean_absolute_difference_in_changes_between_members_as_percent_of_their_mean_size": 51.2}, "LDA against r²SCAN+rVV10": {"on_each_member's_sign": {"agree": 0, "disagree": 0, "too_close_to_tell": 2}, "on_each_pair's_order": {"agree": 0, "disagree": 0, "too_close_to_tell": 1}, "mean_difference": -61.5, "mean_absolute_difference_as_percent_of_the_mean_size": 100.0, "mean_absolute_difference_in_changes_between_members_as_percent_of_their_mean_size": 100.0}}}, {"quantity": "the energy with no polar shift over the polar form's, on that form's lattice, in meV per cell", "methods_and_checks": ["Plane-wave PAW DFT in VASP, for free-standing layers with static nuclei, each in its method's own structure. Any values in HSE06 or the RPA are instead single points on the r²SCAN+rVV10 structures. Each layer's type of structure is assumed, and it may never have been made in that form. The layer has two puckered planes, in a rectangular cell of 4 atoms. Its polar shift is the metals' along x (armchair), against the chalcogens that they face across the layer. The barrier is the top of the path over the polar form, with that form's lattice held. A free lattice could instead turn its polar axis by way of the form with the shift along the diagonal, which lies far lower. Polarisations, energies and gaps weren't checked against measurements. r²SCAN+rVV10's polar displacements are 21% off those measured in bulk crystals."], "members": [{"member": "PbSe", "r²SCAN+rVV10": 0.0, "r²SCAN": 0.0, "PBEsol": 0.0, "LDA": 0.0}, {"member": "Pb₂SeTe (Pb and Se above, Pb and Te below)", "note": "In PBEsol its energies are single points with 20×20 k-points, which is finer than in most cases.", "r²SCAN+rVV10": 11.84, "r²SCAN": 22.18, "PBEsol": 0.53, "LDA": 0.02, "HSE06": 14.31}], "agreement": {"margin": 0.5, "all methods": {"on_each_member's_sign": {"agree": 0, "disagree": 0, "too_close_to_tell": 2}, "on_each_pair's_order": {"agree": 0, "disagree": 0, "too_close_to_tell": 1}}, "r²SCAN against r²SCAN+rVV10": {"on_each_member's_sign": {"agree": 1, "disagree": 0, "too_close_to_tell": 1}, "on_each_pair's_order": {"agree": 1, "disagree": 0}, "mean_difference": 5.17, "mean_absolute_difference_as_percent_of_the_mean_size": 87.3, "mean_absolute_difference_in_changes_between_members_as_percent_of_their_mean_size": 87.3}, "PBEsol against r²SCAN+rVV10": {"on_each_member's_sign": {"agree": 1, "disagree": 0, "too_close_to_tell": 1}, "on_each_pair's_order": {"agree": 1, "disagree": 0}, "mean_difference": -5.66, "mean_absolute_difference_as_percent_of_the_mean_size": 95.5, "mean_absolute_difference_in_changes_between_members_as_percent_of_their_mean_size": 95.5}, "LDA against r²SCAN+rVV10": {"on_each_member's_sign": {"agree": 0, "disagree": 0, "too_close_to_tell": 2}, "on_each_pair's_order": {"agree": 0, "disagree": 0, "too_close_to_tell": 1}, "mean_difference": -5.91, "mean_absolute_difference_as_percent_of_the_mean_size": 99.8, "mean_absolute_difference_in_changes_between_members_as_percent_of_their_mean_size": 99.8}}}, {"quantity": "the polar shift along x, in Å", "methods_and_checks": ["Plane-wave PAW DFT in VASP, for free-standing layers with static nuclei, each in its method's own structure. Any values in HSE06 or the RPA are instead single points on the r²SCAN+rVV10 structures. Each layer's type of structure is assumed, and it may never have been made in that form. The layer has two puckered planes, in a rectangular cell of 4 atoms. Its polar shift is the metals' along x (armchair), against the chalcogens that they face across the layer. The barrier is the top of the path over the polar form, with that form's lattice held. A free lattice could instead turn its polar axis by way of the form with the shift along the diagonal, which lies far lower. Polarisations, energies and gaps weren't checked against measurements. r²SCAN+rVV10's polar displacements are 21% off those measured in bulk crystals."], "members": [{"member": "PbSe", "r²SCAN+rVV10": -0.001, "r²SCAN": -0.003, "PBEsol": 0.0, "LDA": 0.0}, {"member": "Pb₂SeTe (Pb and Se above, Pb and Te below)", "note": "In PBEsol its energies are single points with 20×20 k-points, which is finer than in most cases.", "r²SCAN+rVV10": 0.167, "r²SCAN": 0.201, "PBEsol": 0.073, "LDA": 0.028}], "agreement": {"margin": 0.01, "all methods": {"on_each_member's_sign": {"agree": 1, "disagree": 0, "too_close_to_tell": 1}, "on_each_pair's_order": {"agree": 1, "disagree": 0}}, "r²SCAN against r²SCAN+rVV10": {"on_each_member's_sign": {"agree": 1, "disagree": 0, "too_close_to_tell": 1}, "on_each_pair's_order": {"agree": 1, "disagree": 0}, "mean_difference": 0.016, "mean_absolute_difference_as_percent_of_the_mean_size": 21.4, "mean_absolute_difference_in_changes_between_members_as_percent_of_their_mean_size": 21.4}, "PBEsol against r²SCAN+rVV10": {"on_each_member's_sign": {"agree": 1, "disagree": 0, "too_close_to_tell": 1}, "on_each_pair's_order": {"agree": 1, "disagree": 0}, "mean_difference": -0.0465, "mean_absolute_difference_as_percent_of_the_mean_size": 56.5, "mean_absolute_difference_in_changes_between_members_as_percent_of_their_mean_size": 56.5}, "LDA against r²SCAN+rVV10": {"on_each_member's_sign": {"agree": 1, "disagree": 0, "too_close_to_tell": 1}, "on_each_pair's_order": {"agree": 1, "disagree": 0}, "mean_difference": -0.069, "mean_absolute_difference_as_percent_of_the_mean_size": 83.3, "mean_absolute_difference_in_changes_between_members_as_percent_of_their_mean_size": 83.3}}}, {"quantity": "the gap, in eV", "methods_and_checks": ["Plane-wave PAW DFT in VASP, for free-standing layers with static nuclei, each in its method's own structure. Any values in HSE06 or the RPA are instead single points on the r²SCAN+rVV10 structures. Each layer's type of structure is assumed, and it may never have been made in that form. The layer has two puckered planes, in a rectangular cell of 4 atoms. Its polar shift is the metals' along x (armchair), against the chalcogens that they face across the layer. The barrier is the top of the path over the polar form, with that form's lattice held. A free lattice could instead turn its polar axis by way of the form with the shift along the diagonal, which lies far lower. Polarisations, energies and gaps weren't checked against measurements. r²SCAN+rVV10's polar displacements are 21% off those measured in bulk crystals."], "members": [{"member": "PbSe", "r²SCAN+rVV10": 1.656, "r²SCAN": 1.695, "PBEsol": 1.145, "LDA": 1.056, "HSE06": 1.859}, {"member": "Pb₂SeTe (Pb and Se above, Pb and Te below)", "note": "In PBEsol its energies are single points with 20×20 k-points, which is finer than in most cases.", "r²SCAN+rVV10": 1.333, "r²SCAN": 1.404, "PBEsol": 0.926, "LDA": 0.827, "HSE06": 1.524}], "agreement": {"margin": 0.02, "all methods": {"on_each_member's_sign": {"agree": 2, "disagree": 0}, "on_each_pair's_order": {"agree": 1, "disagree": 0}}, "r²SCAN against r²SCAN+rVV10": {"on_each_member's_sign": {"agree": 2, "disagree": 0}, "on_each_pair's_order": {"agree": 1, "disagree": 0}, "mean_difference": 0.055, "mean_absolute_difference_as_percent_of_the_mean_size": 3.7, "mean_absolute_difference_in_changes_between_members_as_percent_of_their_mean_size": 9.9}, "PBEsol against r²SCAN+rVV10": {"on_each_member's_sign": {"agree": 2, "disagree": 0}, "on_each_pair's_order": {"agree": 1, "disagree": 0}, "mean_difference": -0.459, "mean_absolute_difference_as_percent_of_the_mean_size": 30.7, "mean_absolute_difference_in_changes_between_members_as_percent_of_their_mean_size": 32.2}, "LDA against r²SCAN+rVV10": {"on_each_member's_sign": {"agree": 2, "disagree": 0}, "on_each_pair's_order": {"agree": 1, "disagree": 0}, "mean_difference": -0.553, "mean_absolute_difference_as_percent_of_the_mean_size": 37.0, "mean_absolute_difference_in_changes_between_members_as_percent_of_their_mean_size": 29.1}, "HSE06 against r²SCAN+rVV10": {"on_each_member's_sign": {"agree": 2, "disagree": 0}, "on_each_pair's_order": {"agree": 1, "disagree": 0}, "mean_difference": 0.197, "mean_absolute_difference_as_percent_of_the_mean_size": 13.2, "mean_absolute_difference_in_changes_between_members_as_percent_of_their_mean_size": 3.7}}}]}